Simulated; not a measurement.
{"property": "capture of carriers at a defect's level", "host": "monoclinic HfO₂", "formula": "HfO2", "space_group": "P2_1/c", "defect": "Sr on a site of Hf next to an interstitial Cu", "symbol": "Sr_Hf–Cu_i", "level": "(0/-1)", "series": ["Capture at the levels of Sr_Hf–Cu_i in monoclinic HfO₂", "Capture at the (0/-1) level of Sr_Hf in monoclinic HfO₂, alone and with a neighbouring defect", "Capture at the (0/-1) level of Cu_i in monoclinic HfO₂, alone and with a neighbouring defect"], "method": "Every value is calculated by DFT, and not measured, in our plane-wave PAW DFT code. Each is under its method's name: the screened hybrid HSE06; DD-r²SCAN, which is r²SCAN with a share of 1/ε∞ = 0.22 of unscreened exact exchange; the middle-range hybrid HISS; or plain r²SCAN, whose gap is too narrow. The cell has 144 sites, on r²SCAN's lattice, with one mean-value k-point and smooth cutoffs centred on 510 eV (HSE06 and HISS) and 540 eV (DD-r²SCAN and r²SCAN). Each charge's start came from a search of many sites, shapes and spins in r²SCAN and HSE06, on an earlier build. HSE06 relaxed those starts. To find two states that a downhill path joins, one charge's structure is then given the other charge and relaxed. Each method relaxed both states at those spins, and followed each along the line through the minima, with closed shells kept unpolarised. Lower electronic states were searched for at both minima's structures, and not at the other points. The points take a looser SCF tolerance than the default, which moved a test's energy by under 0.2 meV. Where the carrier leaves its orbital on the defect, the difference of the two curves is extended as a straight line. Levels have Kumagai and Oba's correction (Phys. Rev. B 89, 195205), and count from that method's own band edges. The ions beyond the cell are added, as a second vibration that a point charge displaces, to the relaxation energies, Huang–Rhys factors, light, barriers and cross-sections. Cross-sections follow Alkauskas, Yan and Van de Walle (Phys. Rev. B 90, 075202), on each method's anharmonic curves. All take HSE06's electron–phonon coupling with the bands within 26 meV of the edge, uncorrected for the cell's charge, and a point charge's Sommerfeld factor at HSE06's harmonic mean mass. That analysis is by our own code. There is no spin–orbit coupling, dispersion term, vibrational entropy or narrowing of the gap by vibrations.", "lab_check": {"result": "This kind missed most of the marks that were set before it was compared with measurements. Only its levels passed. The figures are HSE06's, mostly for Si, Ge and GaN, and no gate oxide or silicon nitride was checked.", "levels": "Passed in HSE06 and DD-r²SCAN, and missed in the other two. 55 of 57 were found, and missed by 0.13 eV on average (10% of the gap), and by up to 0.67. DD-r²SCAN's missed by 0.13, HISS's by 0.18 and r²SCAN's by 0.28. Differences within a host missed by 0.14 eV, which is 90% of their mean size, though those over 0.2 eV had the right sign in 93% of pairs. The only three in oxides (Ga₂O₃ and ZnO) were all about 0.4 eV too shallow (34 to 71% of their depth). HSE06's gaps of GaN and AlN are 8% too narrow, and the other hybrids' 5 to 16% too wide. Oxides' gaps may be further off.", "relaxation_energies": "Missed. 20 were too large by 0.17 eV on average (53% of the measured mean), as an offset and not a factor, and the other hybrids' were larger still. In GaN about 0.07 eV of that comes from how the measured ones are defined. Changes within a host were good to 28%, and those over 0.1 eV had the right sign in 96% of pairs. Ten phonon energies were 37% too low, largely as they leave out the ions beyond the cell.", "light": "Missed. All 16 energies were too low, by 0.45 eV on average (17%; DD-r²SCAN's missed by 12% and HISS's by 11%) and by up to 1.3 in ZnO, though changes over 0.2 eV within a host all had the right sign. Ten widths in GaN were within 11% on average, but their order was unreliable.", "cross_sections": "Missed badly. 30 of 44 got a value. The 16 that release under three times their relaxation energy were off by a median factor of 10, and by up to 10⁵. The other 14 were off by a median factor of about 6,000, and by up to 10¹⁰ or more, nearly all too low, as were all 7 at attractive centres.", "barriers": "Missed. The cross-sections' own had a value for only 11, which missed by 0.02 eV on average, or as much as their size. Of the 16 classical barriers on the curves, 8 were under 0.1 eV, and the rest were 0.12 to 2.3 eV. So a high barrier or a small cross-section here doesn't show that the real capture is slow."}, "known_error": "A random sample, of 69 levels of 25 defects, was repeated in HSE06 in a cell about twice as large, at one k-point. In gaps over 2 eV the levels moved by 0.3% of the gap on average, the relaxation energies by 1.5% of their mean and the barriers by 5% of theirs. In narrower gaps those were 1.3%, 7% and 27%, the last mostly in a few cases. Cross-sections typically moved under twofold, but at worst by over 10⁵ (in Ge). By the later, fuller set of those repeats, about one in nine distances between the minima, and one in seven Huang–Rhys factors, moved by 10% or more. Searching 26 crossings in all coordinates changed their barriers by about 20% of their mean, and lowered 5 by over 0.1 eV. In a small cell, VASP's HSE06 repeated 172 sums of the two relaxation energies to 0.3% of their mean in the wider gaps, and to 0.5% in the narrower. In one more it ended in another electronic state, and was 55% higher. A barrier that rests on an extended curve is rough. Searching 61 defects again, with three times the random moves, found a lower state at 7 of their 183 stable charges (4%).", "definitions": "Q is the mass-weighted distance along the straight line from the higher charge's minimum (x = 0) to the lower's (x = 1). A charge's relaxation energy is its energy at the other's structure above its own minimum. Its phonon energy is from the cell's curvature along Q about that minimum, and its Huang–Rhys factor counts the phonons in its relaxation. A barrier on the curves is the least classical energy at which the two states meet, with the carrier at its band's edge. Tunnelling or a crossing off the line can make a real activation energy far lower, and a repulsive centre's field adds to it. Marcus's is (released − λ)²/4λ, for the mean relaxation energy λ, where the two are within twofold. A capture is inverted if it releases more than the final charge's relaxation energy. Light's energies are vertical ones, between the level and that band's edge. They're given where they lie in the gap and both charges keep the carrier on the defect, and don't show that it glows. A width is at half height, for a Gaussian. It takes one vibration along the line for all those in the cell, and so is narrower than they would give wherever soft and stiff ones both take part. A cross-section is for direct capture by many phonons alone, into one final structure, and is the coefficient over √(3kT/m), with the density-of-states mass. It leaves out capture through excited or hydrogen-like states, other vibrations, Auger capture and light, so a real one can be far larger. The carrier is taken to be in its band, though many oxides trap holes by themselves. A host's atom between the sites, with an empty site beside it, has sometimes just swung aside by about 1 Å, with its bonds whole. A small v is a vacancy.", "notes_with_values_in_HSE06_unless_they_name_another_method": ["In this host HSE06 traps a hole with no defect, about 0.11 eV from its band's edge. So a defect binds one only by as much as its level is deeper than that.", "Some of these results are doubtful; see the notes after them."], "band_gap_eV": {"HSE06": 5.72, "DD-r²SCAN": 6.58, "HISS": 6.58, "r²SCAN": 4.59}, "level_above_valence_band_eV": {"HSE06": 2.92, "DD-r²SCAN": 3.53, "HISS": 3.5, "r²SCAN": 2.15}, "distance_between_the_minima_u½Å": {"HSE06": 6.35, "DD-r²SCAN": 6.27, "HISS": 6.22, "r²SCAN": 6.46}, "longest_move_of_an_atom_Å": {"HSE06": 0.64, "DD-r²SCAN": 0.63, "HISS": 0.62, "r²SCAN": 0.65}, "part_of_each_relaxation_energy_from_ions_beyond_the_cell_eV": 0.28, "states": [{"charge": 0, "net_spin_μB": 1, "structure_in_HSE06": "One Cu lies between the sites, with 4 O at 1.90 to 1.93 Å and 2 Hf at 2.55 Å. One Sr lies on a 7-fold site of Hf, with 7 O at 2.26 to 2.48 Å. Those two atoms are 3.04 Å apart.", "relaxation_energy_eV": {"HSE06": 1.79, "DD-r²SCAN": 1.86, "HISS": 1.93, "r²SCAN": 1.58}, "phonon_energy_meV": {"HSE06": 24, "DD-r²SCAN": 24, "HISS": 25, "r²SCAN": 23}, "Huang_Rhys_factor": {"HSE06": 67.0, "DD-r²SCAN": 68.0, "HISS": 69.0, "r²SCAN": 59.0}}, {"charge": -1, "net_spin_μB": 0, "structure_in_HSE06": "One Cu lies between the sites, with 5 O at 1.95 to 2.51 Å and 3 Hf at 2.49 to 2.78 Å. One Sr lies on a 7-fold site of Hf, with 7 O at 2.27 to 2.46 Å. Those two atoms are 2.96 Å apart.", "relaxation_energy_eV": {"HSE06": 1.44, "DD-r²SCAN": 1.47, "HISS": 1.54, "r²SCAN": 1.33}, "phonon_energy_meV": {"HSE06": 18, "DD-r²SCAN": 18, "HISS": 19, "r²SCAN": 18}, "Huang_Rhys_factor": {"HSE06": 67.0, "DD-r²SCAN": 68.0, "HISS": 71.0, "r²SCAN": 62.0}}], "electron_capture": {"reaction": "Sr_Hf–Cu_i(0) + e⁻ → Sr_Hf–Cu_i(-1)", "centre": "neutral", "energy_released_eV": {"HSE06": 2.8, "DD-r²SCAN": 3.05, "HISS": 3.08, "r²SCAN": 2.44}, "Marcus's_barrier_eV": {"HSE06": 0.22, "DD-r²SCAN": 0.29, "HISS": 0.26, "r²SCAN": 0.17}, "emitted_light_eV": {"HSE06": 1.36, "DD-r²SCAN": 1.59, "HISS": 1.54, "r²SCAN": 1.11}, "its_width_at_0_K_eV": {"HSE06": 0.44, "DD-r²SCAN": 0.44, "HISS": 0.45, "r²SCAN": 0.42}, "absorbed_light_that_frees_the_carrier_eV": {"HSE06": 4.59, "DD-r²SCAN": 4.92, "HISS": 5.02, "r²SCAN": 4.02}, "direct_multiphonon_cross_section_at_300_K_cm²": {"HSE06": 4e-22, "DD-r²SCAN": 6.7e-24, "HISS": 2.5e-23, "r²SCAN": 1.3e-20}, "its_range_among_the_hybrids_in_decades": 1.8, "in_HSE06": {"coupling_eV_per_u½Å": 0.0021, "coupling_taken_at": "Sr_Hf–Cu_i(-1)", "Sommerfeld_factor_at_300_K": 1.0, "coefficient_at_300_K_cm³_per_s": 3.8e-15, "cross_section_cm²": {"150 K": 1.2e-22, "450 K": 1.7e-21}, "its_activation_energy_near_300_K_eV": 0.07}}, "hole_capture": {"reaction": "Sr_Hf–Cu_i(-1) + h⁺ → Sr_Hf–Cu_i(0)", "centre": "attractive", "energy_released_eV": {"HSE06": 2.92, "DD-r²SCAN": 3.53, "HISS": 3.5, "r²SCAN": 2.15}, "barrier_rests_on_an_extended_curve_in": "DD-r²SCAN, HISS and r²SCAN", "Marcus's_barrier_eV": {"HSE06": 0.26, "DD-r²SCAN": 0.52, "HISS": 0.45, "r²SCAN": 0.08}, "emitted_light_eV": {"HSE06": 1.13, "DD-r²SCAN": 1.66, "HISS": 1.56, "r²SCAN": 0.57}, "its_width_at_0_K_eV": {"HSE06": 0.47, "DD-r²SCAN": 0.48, "HISS": 0.49, "r²SCAN": 0.43}, "absorbed_light_that_frees_the_carrier_eV": {"HSE06": 4.36, "DD-r²SCAN": 4.99, "HISS": 5.03, "r²SCAN": 3.48}, "doubts_on_the_cross_section": "With the coupling at Sr_Hf–Cu_i(-1) instead, HSE06 gives 7.1e-18 cm². An attractive centre often captures much faster through its hydrogen-like states.", "direct_multiphonon_cross_section_at_300_K_cm²": {"HSE06": 2.7e-19, "DD-r²SCAN": 7e-23, "HISS": 7.6e-22, "r²SCAN": 1.1e-16}, "its_range_among_the_hybrids_in_decades": 3.6, "in_HSE06": {"coupling_eV_per_u½Å": 0.0008, "coupling_taken_at": "Sr_Hf–Cu_i(0)", "Sommerfeld_factor_at_300_K": 15.0, "coefficient_at_300_K_cm³_per_s": 1.8e-12, "cross_section_cm²": {"150 K": 1e-19, "450 K": 7.4e-19}, "its_activation_energy_near_300_K_eV": 0.06}}, "agreement_between_methods": {"the_level_lies": {"in the gap's upper half": "HSE06, DD-r²SCAN and HISS", "in the gap's lower half": "r²SCAN"}, "the_lower_barrier_on_the_curves_is": {"the hole's": "HSE06, DD-r²SCAN, HISS and r²SCAN"}, "the_electron's_capture_is": {"inverted": "HSE06, DD-r²SCAN, HISS and r²SCAN"}, "the_hole's_capture_is": {"inverted": "HSE06, DD-r²SCAN, HISS and r²SCAN"}, "range_of_λ_among_the_hybrids_as_percent_of_its_mean": 7}, "atoms_in_HSE06": {"orbital_that_takes_the_carrier": "By Löwdin's projections at x = 0.5 and one k-point, which can make like atoms differ, it has 58% on Cu1 (mostly d), 10% on O1 (mostly p), 9% on O3 (mostly p), 8% on O4 (mostly p) and 6% on O2 (mostly p), and 1% on the half of the atoms that is furthest from the defect.", "bonds_and_near_distances_that_change_most_Å_from_0_to_-1": ["O3–Cu1 1.921 → 2.514", "O11–Cu1 2.673 → 2.099", "Hf3–Cu1 3.329 → 2.785", "O2–Cu1 1.900 → 2.065", "O4–Cu1 1.929 → 2.017", "Hf2–O3 2.199 → 2.111"], "columns": "atom | place at x = 0, in Å from the defect's middle | move to x = 1, in Å | moments at x = 0 and 1, in μB | Bader charges likewise", "nearest_atoms": ["Cu1 | -0.63 1.26 -0.56 | -0.39 -0.45 -0.23 | 0.64 0.00 | 1.09 0.63", "Sr1 | 0.63 -1.26 0.56 | -0.01 0.02 -0.01 | 0.00 0.00 | 1.59 1.58", "O1 | -0.21 -0.33 -1.51 | 0.14 -0.28 -0.22 | 0.09 0.00 | -1.31 -1.33", "O2 | -0.69 0.58 1.21 | 0.03 0.02 0.02 | 0.08 0.00 | -1.31 -1.33", "O3 | -1.14 2.93 0.24 | -0.06 0.13 0.07 | 0.09 0.00 | -1.32 -1.36", "O4 | -0.64 2.09 -2.31 | -0.02 -0.02 -0.02 | 0.08 0.00 | -1.33 -1.35", "O5 | -1.35 -2.28 0.15 | -0.01 0.01 -0.01 | 0.00 0.00 | -1.35 -1.35", "O6 | 1.40 -2.78 2.11 | -0.01 0.01 -0.01 | 0.00 0.00 | -1.39 -1.40", "O7 | 1.86 -2.85 -0.75 | 0.00 -0.01 0.00 | 0.00 0.00 | -1.39 -1.39", "O8 | 1.80 0.00 2.27 | 0.01 -0.01 0.01 | 0.00 0.00 | -1.41 -1.41", "O9 | 2.35 0.06 -0.64 | -0.01 0.01 0.03 | 0.00 0.00 | -1.40 -1.40", "Hf1 | 1.27 0.97 -2.24 | -0.09 0.02 0.07 | 0.00 0.00 | 2.71 2.71", "Hf2 | -2.53 1.47 1.12 | 0.11 0.08 0.00 | 0.00 0.00 | 2.71 2.68", "O10 | 1.65 2.49 -0.71 | 0.01 0.02 0.02 | 0.00 0.00 | -1.41 -1.41", "O11 | -2.98 0.01 -0.44 | 0.05 0.02 -0.03 | 0.00 0.00 | -1.41 -1.40", "Hf3 | -1.90 -1.61 -1.67 | 0.04 -0.06 -0.06 | 0.00 0.00 | 2.76 2.72"]}, "curves_in_HSE06": {"columns": "x | Q in u½Å | the cell's energy in eV above its own minimum, of Sr_Hf–Cu_i(0) | of Sr_Hf–Cu_i(-1). Brackets mark a point that the curve leaves out, as one charge's electrons are changing their state there or before it, and a dash one that wasn't obtained.", "points": ["-0.78 | -4.97 | 2.620 | 4.729", "-0.60 | -3.83 | 1.429 | 3.474", "-0.42 | -2.69 | 0.636 | 2.526", "-0.25 | -1.57 | 0.195 | 1.841", "0.00 | 0.00 | 0.000 | 1.158", "0.17 | 1.06 | 0.067 | 0.817", "0.33 | 2.12 | 0.241 | 0.541", "0.50 | 3.18 | 0.488 | 0.319", "0.67 | 4.23 | 0.789 | 0.150", "0.83 | 5.29 | 1.129 | 0.040", "1.00 | 6.35 | 1.505 | 0.000", "1.32 | 8.36 | 2.328 | 0.185", "1.55 | 9.87 | (3.069) | 0.651", "1.77 | 11.25 | – | 1.450", "1.98 | 12.57 | – | 2.649"]}, "host_crystal": {"primitive_cell_Å": ["5.1136 0.0000 -0.0068", "0.0000 5.1816 0.0000", "-0.8647 0.0000 5.2237"], "supercell_matrix": [[-1, 2, -1], [1, 2, 1], [2, -1, -1]], "nearest_image_Å": 12.4, "means_over_directions_in_r²SCAN": {"optical_permittivity": 4.55, "static_permittivity": 17.6, "mean_longitudinal_optical_phonon_meV": 83}, "masses_of_one_band_and_valley_in_HSE06": {"electron": {"density_of_states": 1.6, "harmonic_mean": 1.3}, "hole": {"density_of_states": 3.1, "harmonic_mean": 2.7}}}, "notes_on_the_results": {"notes_with_values_in_HSE06_unless_they_name_another_method": ["In HSE06, DD-r²SCAN, HISS and r²SCAN an atom moves by over 0.6 Å, so one straight vibration describes the change only roughly."]}, "run_times": ["HSE06 relaxation and search for lower electronic states in our DFT code, 3 runs (145 atoms): 36 to 43 s each on one H100.", "HSE06 in our DFT code: both charges' relaxations, the points of both curves, and the searches for lower electronic states (145 atoms): 298 s on one H100.", "HSE06 relaxation of the perfect supercell, and band edges in the primitive cell, in our DFT code (144 atoms): 19 s on one H200.", "HSE06 electron–phonon couplings with the band edges in our DFT code (145 atoms): 161 s on one H100.", "DD-r²SCAN in our DFT code: both charges' relaxations, the points of both curves, and the searches for lower electronic states (145 atoms): 327 s on one H100.", "DD-r²SCAN relaxation of the perfect supercell, and band edges in the primitive cell, in our DFT code (144 atoms): 17 s on one H200.", "HISS in our DFT code: both charges' relaxations, the points of both curves, and the searches for lower electronic states (145 atoms): 387 s on one H100.", "HISS relaxation of the perfect supercell, and band edges in the primitive cell, in our DFT code (144 atoms): 49 s on one H200.", "r²SCAN in our DFT code: both charges' relaxations, the points of both curves, and the searches for lower electronic states (145 atoms): 1,380 s on 32 vCPUs (AMD EPYC 9755).", "r²SCAN relaxation of the perfect supercell, and band edges in the primitive cell, in our DFT code (144 atoms): 20 s on 32 vCPUs (AMD EPYC)."]}